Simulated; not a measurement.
{"formula": "NaBa3TaO6", "space_group": "R-3c", "property": "point defect", "of": {"defect": "interstitial H"}, "method": {"name": "r²SCAN supercell at one k-point, searched from several starting structures in PBEsol, relaxed in VASP, given its energies by single points in our DFT code, corrected for its size, and set against HSE06's band edges", "program": "VASP 6.6.1 for the supercells' structures, with our DFT code for their energies, our DFT code for the band edges and the permittivity, and pydefect 0.10.1 for the correction", "known_error": "Hydrogen's levels were 0.07 eV from measured ones on average in eight semiconductors, though in wide gaps it came out deep where a shallow state is also seen; formation energies were 0.5 eV off for Schottky and Frenkel pairs, nearly all in halides, and a like calculation of neutral oxygen vacancies was 0.8 eV off. All those tests but the oxygen vacancies' had VASP's energies for the supercells, and not our DFT code's. The cells weren't relaxed again in our DFT code, which would usually change the energies only slightly."}, "notes": ["Charges from +1 to −1 were calculated, in a supercell of 66 atoms whose images lie 10.3 Å apart. There, at one mean-value k-point, away from Γ, VASP relaxed ten defect structures with PBEsol, and then, with r²SCAN, the best at each charge that the defect held. A relaxation stops, often at its first step in the second functional, once it is predicted to gain under 4 meV more in the first or 8 meV in the second, and that gain is counted. One that runs out of steps may have up to 50 meV left. The size correction (after Kumagai and Oba) uses a static permittivity of 15 to 22 by axis.", "Only its likeliest places were calculated, so a lower one may have been missed. Only the nearest neighbours are listed, so longer bonds may be left out. In such a compound of Ta, HSE06's gap may be too wide as well as too narrow, and the levels' depths err with it. The edges' error also passes into the formation energies of charged states, and of those with a shallow or localised carrier.", "The remaining notes are on the crystal's structure and ground state.", "In a wide-gap oxide of Ti, V, Nb, Ta, Mo or W, the gap in r²SCAN is typically 0 to 15% below the measured edge of absorption, by our tests."], "values": {"host_band_gap_eV": 4.92, "stable_charges": [1, -1], "transition_levels": [{"charges": "+1/-1", "above_valence_band_eV": 3.31, "below_conduction_band_eV": 1.61}], "formation_energy_with_fermi_level_at_valence_band_top_eV": {"+1": -1.77, "-1": 4.86}, "formation_energy_with_fermi_level_in_mid_gap_eV": 0.69, "growth_for_these_energies": {"favours_the_defect": "most", "chemical_potentials_from_elements_at_0_K_eV": {"H": -0.71}, "in_equilibrium_with": ["H₂ gas at 1000 K and 1 bar"]}}, "structure": {"cell": {"a": 10.296, "c": 11.936}, "sites": [["Na", "6a", 0, 0, 0.25], ["Ba", "18e", 0.3513, 0, 0.25], ["Ta", "6b", 0, 0, 0], ["O", "36f", 0.0202, 0.1683, 0.4021]], "relaxed_in": "r²SCAN", "starting_structure": "a calculated one from the Materials Project"}, "ground_state": {"method": "r²SCAN", "program": "our DFT code", "energy_above_hull_meV_per_atom": 0, "magnetic_order": "none"}, "notes_on_the_results": {"notes": ["Aligned by the mean electrostatic potential, HSE06's valence-band top lies 0.72 eV below r²SCAN's, and its conduction-band bottom 0.35 eV above r²SCAN's, whose gap is 3.85 eV with the supercell's settings. These values leave out spin–orbit coupling, which hardly changes the ground state's gap. Unless it is said below, a deep level stays put while those edges move, so its depth changes by that edge's shift.", "The formation energies and levels are from single points in our DFT code with r²SCAN, at the same k-point, on the structures that VASP relaxed: the perfect cell's and the defect's at charges of +1, 0 and −1, and also as the trapped electron distorts it. The elements' energies are our DFT code's too, as the chemical potentials are. The structures, the spins and the orbitals that decide which states count are VASP's. So are r²SCAN's own gap and band edges above.", "The level (+1/−1) takes more than one electron at once (negative U), and there the charge 0 lies 1.11 eV higher.", "At a charge of +1, it has 1 O at 0.98 Å. At a charge of −1, it has 1 Na at 2.06 Å and 3 Ba at 2.36 to 2.88 Å.", "With the Fermi level at the valence-band top, the formation energy is 2.66 eV at a charge of 0. By these runs that charge is never stable.", "H₂ is taken as no richer than at 1000 K and 1 bar, and all else is at 0 K. Steam and hydrogen's other gaseous compounds are counted only as solids at 0 K, so in a crystal that hydrogen reduces easily the true formation energy is higher. With the Fermi level less than 1.77 eV above the valence-band top, or less than 0.06 eV below the conduction-band bottom, its energy is below zero, so it would form until it had pushed the Fermi level back."]}, "run_times": {"this_property": ["Our DFT code, r²SCAN single point (22 atoms, 32 k-points): 14 s on 4 vCPUs (Intel Xeon).", "Our DFT code, HSE06 single point with band energies (22 atoms, 3×3×3 k-mesh, bands at 1 k-point): 92 s on 16 vCPUs (Intel Xeon).", "Our DFT code, r²SCAN single point with band energies (22 atoms, 54 k-points, bands at 4 k-points): 16 s on 4 vCPUs (Intel Xeon).", "Our DFT code, r²SCAN DFPT Γ-point phonons, permittivity and Born charges with their ground state (22 atoms, 32 k-points, further k-points of its own for the field's response): 48 s on 16 vCPUs (AMD EPYC).", "pydefect, finite-size charge corrections, 16 runs: 2 to 3 s each on 4 vCPUs, summing to 36 s.", "Our DFT code, r²SCAN single point, 5 runs (1 k-point): from 11 s (66 atoms) to 1.8 min (67 atoms, spin-polarised) on 4 vCPUs, summing to 4.3 min.", "Our DFT code, r²SCAN single point with band energies (22 atoms, 54 k-points, bands at 13 k-points): 40 s on 4 vCPUs (Intel Xeon).", "Its runs, timed or not, include those on the perfect crystal, and any on an element, but not those behind its hull of competing phases."]}}